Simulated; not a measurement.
{"formula": "ZnNiF5", "space_group": "C2/c", "property": "effective masses", "method": {"name": "r²SCAN+U without spin–orbit coupling or phonons, as the bare bands' conductivity masses, averaged over each edge's carriers at 300 K", "program": "The DFT code and BoltzTraP2 26.3.1"}, "notes": ["A carrier's mass is the harmonic mean over directions.", "The distance to the next band is the least at one k-point, among the states within 0.1 eV of the edge.", "The moments are held in their order, which a real crystal may have lost at 300 K. Another order, even of nearly the same energy, can halve or double a heavy mass.", "These masses can depend strongly on the U, and with the same U two codes differed by a quarter in one of our tests. Real carriers in such a crystal may hop as small polarons, which are left out.", "The remaining notes are on the crystal's structure and ground state.", "In our tests on five chlorides and bromides, the gap in r²SCAN with a U was up to 1.5 eV too narrow. We have tested no fluoride, whose gap may be several eV too narrow.", "r²SCAN+U can choose the wrong magnetic order, or give one to a crystal that really has none."], "caution": "Some of these results are doubtful; see the notes after them.", "values": {"electron_mass_mₑ": 2.3, "electron_masses_by_direction_mₑ": {"along b": 1.5, "along [101]": 1.7, "at 7° from [10−1]": 21}, "electron_density_of_states_mass_mₑ": 2.9, "effective_density_of_conduction_states_at_300_K_per_cm3": 1.3e+20, "distance_to_the_next_conduction_band_of_its_spin_eV": 0.33, "hole_mass_mₑ": 6.8, "hole_masses_by_direction_mₑ": {"along b": 4.6, "at 14° from the normal to the ab plane": 6.3, "at 14° from a": 15}, "hole_density_of_states_mass_mₑ": 11, "effective_density_of_valence_states_at_300_K_per_cm3": 9e+20, "distance_to_the_next_valence_band_of_its_spin_eV": 0.0}, "structure": {"cell": {"a": 8.379, "b": 5.846, "c": 7.504, "beta": 117.64}, "sites": [["Zn", "4e", 0, 0.4667, 0.25], ["Ni", "4a", 0, 0, 0], ["F", "4e", 0, 0.123, 0.25], ["F", "8f", 0.0352, 0.2993, 0.9596], ["F", "8f", 0.239, 0.0482, 0.64]], "relaxed_in": "r²SCAN+U (U = 2.4 eV on Ni)", "starting_structure": "a calculated one from the Materials Project"}, "ground_state": {"method": "r²SCAN+U", "program": "dft", "energy_above_hull_meV_per_atom": 31, "magnetic_order": "antiferromagnetic"}, "notes_on_the_results": {"notes": ["Two bands of one spin meet at the valence top.", "The gap of these bands, 1.28 eV, is well under HSE06's, 3.11, but HSE06 can overstate the gaps of such compounds, so either may be the nearer.", "The magnetic cell is twice as large as the crystal's primitive cell. That folds the bands, so the next band can be the same one, brought from another wavevector."], "on_the_method": {"known_error": "We have no test on magnets or on bands as narrow as its holes', whose masses depend strongly on the functional and the U, and whose real carriers often hop as small polarons."}}, "run_times": {"this_property": ["r²SCAN+U single point with band energies, 9 runs (28 atoms, 144 k-points, spin-polarised): from 27 s (bands at 1 k-point) to 82 s (bands at 246 k-points) on 16 vCPUs (AMD EPYC), summing to 8.3 min.", "BoltzTraP2, band interpolation and Boltzmann transport (28 atoms, 16 bands, 541 irreducible k-points): 8 s on 4 vCPUs (AMD EPYC).", "Together these used 2.2 vCPU-hours."]}}